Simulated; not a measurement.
{"series": "infrared bands: on several surfaces: first MoO₂Cl₂ binds at X–H and loses Cl as HCl; and in this step the grafted group loses Cl as HCl to another X–H", "what_changes": "the surface", "about": "These values are gathered from the members' own records, and the series may have further members that aren't given here. A pair of members is compared in the methods that have both. The methods disagree on it if two put it in opposite orders, each by more than any stated margin, and it's otherwise too close to tell if one is within that margin. Signs are counted likewise. A percentage is null where the mean size is within the margin. Agreement between methods doesn't show that they're right.", "quantities": [{"quantity": "the harmonic wavenumber of the highest heavy-atom stretch of O on M, after the step, in cm⁻¹", "methods_and_checks": [{"for": ["Si(100)-(2×1), with one OH and one H on each dimer, and every OH on the same side of the row"], "about": "Plane-wave PAW DFT on slabs in VASP 6.6.1, with each method's force constants at its own minimum, for the atoms around the named group alone. In the quantity's name, M stands for an added group's central atom, A for one of the face's own atoms other than C, N, O or a chalcogen, and Hal for a halogen. A mean is over r²SCAN+rVV10's modes of that motion, by our code's assignment, whatever their phase or intensity, so neither it nor a highest mode need be where a member's band peaks. The other methods' modes are matched to those. Anharmonicity, which these values lack, lowers a stretch of H by about 4%, or more if it's hydrogen-bonded. Against 31 measured bands of groups on semiconductors, r²SCAN+rVV10's wavenumbers (with anharmonicity for stretches of H, and otherwise harmonic) are a median 0.6% off, or 12 cm⁻¹, with 12 too high. 30 are within 6%, and the worst is 7% off. Of 23 differences of 20 cm⁻¹ or more between like bands, 23 have the right sign, and their median error is 30%. That passed our marks, which were a median of 2.5%, nine in ten within 6%, four signs in five, and differences to 50%."}, {"for": ["amorphous InGaZnO₄ with 6.9 OH per nm²", "hydroxylated monoclinic HfO₂(-111), with 2.3 terminal OH and 2.3 bridging OH per nm²", "hydroxylated monoclinic HfO₂(001), with 7.6 bridging OH per nm²"], "about": "Plane-wave PAW DFT on slabs in VASP 6.6.1, with each method's force constants at its own minimum, for the atoms around the named group alone. In the quantity's name, M stands for an added group's central atom, A for one of the face's own atoms other than C, N, O or a chalcogen, and Hal for a halogen. A mean is over r²SCAN+rVV10's modes of that motion, by our code's assignment, whatever their phase or intensity, so neither it nor a highest mode need be where a member's band peaks. The other methods' modes are matched to those. Anharmonicity, which these values lack, lowers a stretch of H by about 4%, or more if it's hydrogen-bonded. Against 27 measured bands of groups on oxides and nitrides, mostly as powders or films, r²SCAN+rVV10's wavenumbers (with anharmonicity for stretches of H, and otherwise harmonic) are a median 1.5% off, or 27 cm⁻¹, with 11 too high. 25 are within 6%, and the worst is 9% off. Of 24 differences of 20 cm⁻¹ or more between like bands, 19 have the right sign, and their median error is 60%. 2 more measured bands couldn't be matched with a calculated one. 1 hadn't finished, and couldn't turn the verdict. That missed our marks, which were a median of 2.5%, nine in ten within 6%, four signs in five, and differences to 50%."}], "members": [{"member": "Si(100)-(2×1), with one OH and one H on each dimer, and every OH on the same side of the row", "note": "Here it's the highest heavy-atom stretch of O on Mo.", "r²SCAN+rVV10": 1018.0, "rev-vdW-DF2": 984.0, "PBEsol": 1000.0}, {"member": "amorphous InGaZnO₄ with 6.9 OH per nm²", "note": "Here it's the highest heavy-atom stretch of O on Mo.", "r²SCAN+rVV10": 1003.0, "rev-vdW-DF2": 975.0, "PBEsol": 992.0}, {"member": "hydroxylated monoclinic HfO₂(-111), with 2.3 terminal OH and 2.3 bridging OH per nm²", "note": "Here it's the highest heavy-atom stretch of O on Mo. Its own record lists a doubt.", "r²SCAN+rVV10": 1016.0, "rev-vdW-DF2": 983.0, "PBEsol": 997.0}, {"member": "hydroxylated monoclinic HfO₂(001), with 7.6 bridging OH per nm²", "note": "Here it's the highest heavy-atom stretch of O on Mo.", "r²SCAN+rVV10": 1021.0, "rev-vdW-DF2": 986.0, "PBEsol": 1004.0}], "agreement": {"margin": 10.0, "all methods": {"on_each_member's_sign": {"agree": 4, "disagree": 0}, "on_each_pair's_order": {"agree": 1, "disagree": 0, "too_close_to_tell": 5}}, "rev-vdW-DF2 against r²SCAN+rVV10": {"on_each_member's_sign": {"agree": 4, "disagree": 0}, "on_each_pair's_order": {"agree": 1, "disagree": 0, "too_close_to_tell": 5}, "mean_difference": -32.5, "mean_absolute_difference_as_percent_of_the_mean_size": 3.2, "mean_absolute_difference_in_changes_between_members_as_percent_of_their_mean_size": null}, "PBEsol against r²SCAN+rVV10": {"on_each_member's_sign": {"agree": 4, "disagree": 0}, "on_each_pair's_order": {"agree": 1, "disagree": 0, "too_close_to_tell": 5}, "mean_difference": -16.2, "mean_absolute_difference_as_percent_of_the_mean_size": 1.6, "mean_absolute_difference_in_changes_between_members_as_percent_of_their_mean_size": null}}}]}